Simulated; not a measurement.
{"formula": "C12H9ClN4O3", "space_group": "Cc", "property": "Bader charges", "method": {"name": "r²SCAN+rVV10, with Bader's analysis of the density", "program": "our DFT code", "known_error": "In our tests on over 100 crystals, our DFT code's and VASP's mean charges of an element differed by 0.01 e in the median, and by about 0.3 e at most, in perchlorates, where our DFT code's match a calculation with all the electrons."}, "notes": ["Sites are numbered by element in the order of the structure's list, and are given only where an element's atoms differ by 0.05 e or more.", "A Bader charge is not an oxidation state: in a salt it's usually smaller, and in an alloy it also counts how the atoms share the space.", "Our own script averages the atoms' charges, and gives any maximum of the density on a bond between two like atoms of a non-metal or metalloid to those atoms.", "The remaining notes are on the crystal's structure and ground state.", "In a crystal of molecules, the gap in r²SCAN+rVV10 was typically 35 to 45% narrower than by G₀W₀ in our tests."], "structure": {"cell": {"a": 4.529, "b": 24.606, "c": 11.122, "beta": 95.46}, "sites": [["C", "4a", 0, 0.0011, 0], ["C", "4a", 0.0257, 0.271, 0.9328], ["C", "4a", 0.0298, 0.0555, 0.0344], ["C", "4a", 0.0501, 0.256, 0.7181], ["C", "4a", 0.1898, 0.0888, 0.9626], ["C", "4a", 0.2194, 0.3139, 0.9296], ["C", "4a", 0.2442, 0.2988, 0.7145], ["C", "4a", 0.275, 0.0124, 0.8403], ["C", "4a", 0.3121, 0.0674, 0.8635], ["C", "4a", 0.3329, 0.3283, 0.8203], ["C", "4a", 0.4102, 0.4221, 0.644], ["C", "4a", 0.4414, 0.2581, 0.3271], ["H", "4a", 0.2207, 0.1314, 0.9851], ["H", "4a", 0.2827, 0.337, 1.0109], ["H", "4a", 0.3276, 0.1066, 0.2018], ["H", "4a", 0.3256, 0.3103, 0.6299], ["H", "4a", 0.3751, 0.0069, 0.2663], ["H", "4a", 0.4362, 0.093, 0.8071], ["H", "4a", 0.4367, 0.2398, 0.5164], ["H", "4a", 0.4804, 0.2666, 0.137], ["H", "4a", 0.5395, 0.3993, 0.8849], ["O", "4a", 0.1437, 0.3148, 0.4266], ["O", "4a", 0.157, 0.4301, 0.6702], ["O", "4a", 0.1628, 0.3269, 0.2342], ["N", "4a", 0.0326, 0.1303, 0.3201], ["N", "4a", 0.1063, 0.1101, 0.2111], ["N", "4a", 0.1201, 0.0202, 0.4075], ["N", "4a", 0.238, 0.3024, 0.3292], ["Cl", "4a", 0.3085, 0.4551, 0.0831]], "relaxed_in": "r²SCAN+rVV10", "starting_structure": "a measured one from the Crystallography Open Database"}, "values": {"mean_charges_e": {"C": 0.3, "H": 0.19, "O": -0.77, "N": -0.69, "Cl": -0.22}, "charges_of_unlike_sites_e": {"C1": 0.73, "C2": 0.01, "C3": 0.02, "C4": 0.0, "C5": -0.01, "C6": 0.0, "C7": -0.01, "C8": 0.53, "C9": 0.0, "C10": 0.46, "C11": 1.52, "C12": 0.29, "H1": 0.1, "H2": 0.09, "H3": 0.52, "H4": 0.09, "H5": 0.11, "H6": 0.12, "H7": 0.1, "H8": 0.1, "H9": 0.49, "O1": -0.53, "O2": -1.24, "O3": -0.52, "N1": -0.86, "N2": -0.88, "N3": -1.3, "N4": 0.29}, "mean_basin_volumes_Å3": {"C": 9.9, "H": 5.3, "O": 16.9, "N": 11.8, "Cl": 31.1}}, "ground_state": {"method": "r²SCAN+rVV10", "program": "our DFT code", "energy_above_hull_meV_per_atom": 389, "magnetic_order": "none"}, "notes_on_the_results": {"notes": ["The basins leave out 4% of the cell, where the density is under 0.001 electrons per bohr³."]}, "run_times": {"this_property": ["Our DFT code, r²SCAN+rVV10 single point with Bader charges (58 atoms, 81 k-points): 57 s on 16 vCPUs (AMD EPYC)."]}}